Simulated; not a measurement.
{"formula": "C6H8N4O6S2", "space_group": "C2/c", "property": "band gap", "method": {"name": "HSE06, without phonons or spin–orbit coupling, but for the values that name the coupling", "program": "dft", "known_error": "In our tests on crystals of molecules or rare-gas atoms, HSE06's gap was 2 to 4.6 eV narrower than our G₀W₀'s and 3.8 narrower than one measured band gap, though 0.3 above one edge of absorption."}, "notes": ["Coordinates of k are in the reciprocal axes of the conventional cell."], "structure": {"cell": {"a": 7.566, "b": 10.274, "c": 13.113, "beta": 98.82}, "sites": [["C", "8f", 0.0189, 0.062, 0.4782], ["C", "8f", 0.0185, 0.1855, 0.9862], ["C", "8f", 0.0997, 0.0833, 0.3909], ["H", "8f", 0.0309, 0.3736, 0.4506], ["H", "8f", 0.0798, 0.216, 0.9209], ["H", "8f", 0.1505, 0.0163, 0.3388], ["H", "8f", 0.1632, 0.2642, 0.323], ["O", "8f", 0.0508, 0.4631, 0.9058], ["O", "8f", 0.2059, 0.3278, 0.7939], ["O", "8f", 0.217, 0.4336, 0.2819], ["N", "8f", 0.0373, 0.2731, 0.4508], ["N", "8f", 0.108, 0.2113, 0.3767], ["S", "8f", 0.1184, 0.4512, 0.8072]], "relaxed_in": "r²SCAN+rVV10", "starting_structure": "a measured one from the Crystallography Open Database"}, "values": {"band_gap_eV": 4.82, "gap_type": "indirect, but nearly direct", "valence_top_at": "zone-boundary point k = (0.5, 0.5, 0)", "conduction_bottom_at": "Γ", "least_direct_gap_eV": 4.84, "least_direct_gap_at": "Γ", "band_gap_with_spin_orbit_eV": 4.82}, "ground_state": {"method": "r²SCAN+rVV10", "program": "dft", "energy_above_hull_meV_per_atom": 217, "band_gap_eV": 3.96, "magnetic_order": "none"}, "notes_on_the_results": {"notes": ["Spin–orbit coupling doesn't change the gap in r²SCAN on this structure, and so is taken not to change HSE06's."]}, "run_times": {"this_property": ["HSE06 single point with band energies (52 atoms, 12 k-points, bands at 5 k-points): 31 s on 16 vCPUs (AMD EPYC).", "r²SCAN single point (52 atoms, 18 k-points): 20 s on 4 vCPUs (Intel Xeon).", "r²SCAN single point (52 atoms, 96 k-points): 13 s on 16 vCPUs (AMD EPYC).", "r²SCAN single point with band energies, 2 runs (52 atoms, 18 k-points): 19 s (bands at 49 k-points) and 25 s (bands at 44 k-points) on 16 vCPUs.", "r²SCAN+SOC single point with band energies (52 atoms, 18 k-points, with a search for the band edges over many further k-points): 18 s on 16 vCPUs (AMD EPYC).", "Together these used 30 vCPU-minutes.", "Of these, the runs added for a study of the band edges with spin–orbit coupling (methods run: r²SCAN, r²SCAN+SOC) used 21 vCPU-minutes.", "A calculation may also rest on runs that weren't added for it."]}}